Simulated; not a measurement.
{"formula": "C10H4N2S6", "space_group": "P-1", "property": "Bader charges", "method": {"name": "r²SCAN+rVV10, with Bader's analysis of the density", "program": "our DFT code", "known_error": "In our tests on over 100 crystals, our DFT code's and VASP's mean charges of an element differed by 0.01 e in the median, and by about 0.3 e at most, in perchlorates, where our DFT code's match a calculation with all the electrons."}, "notes": ["Sites are numbered by element in the order of the structure's list, and are given only where an element's atoms differ by 0.05 e or more.", "A Bader charge is not an oxidation state: in a salt it's usually smaller, and in an alloy it also counts how the atoms share the space.", "Our own script averages the atoms' charges, and gives any maximum of the density on a bond between two like atoms of a non-metal or metalloid to those atoms."], "caution": "The crystal's structure or ground state is in some doubt; see the notes after the results.", "values": {"mean_charges_e": {"C": 0.06, "H": 0.09, "N": -1.22, "S": 0.25}, "charges_of_unlike_sites_e": {"C1": 0.99, "C2": -0.02, "C3": -0.28, "C4": -0.29, "C5": -0.3, "C6": -0.01, "C7": -0.09, "C8": -0.3, "C9": 0.96, "C10": -0.09, "H1": 0.13, "H2": 0.07, "H3": 0.09, "H4": 0.08, "S1": 0.24, "S2": 0.2, "S3": 0.35, "S4": 0.3, "S5": 0.23, "S6": 0.16}, "mean_basin_volumes_Å3": {"C": 9.5, "H": 5.8, "N": 21.1, "S": 24.0}}, "structure": {"cell": {"a": 6.77, "b": 7.315, "c": 13.372, "alpha": 76.23, "beta": 88.29, "gamma": 71.07}, "sites": [["C", "2i", 0.0071, 0.4521, 0.3093], ["C", "2i", 0.0255, 0.5507, 0.207], ["C", "2i", 0.0442, 0.2646, 0.9842], ["C", "2i", 0.1277, 0.1667, 0.0804], ["C", "2i", 0.1791, 0.9672, 0.272], ["C", "2i", 0.2133, 0.5662, 0.1732], ["C", "2i", 0.3192, 0.848, 0.472], ["C", "2i", 0.3698, 0.9782, 0.2451], ["C", "2i", 0.3976, 0.4909, 0.2361], ["C", "2i", 0.467, 0.2564, 0.5626], ["H", "2i", 0.293, 0.7674, 0.5482], ["H", "2i", 0.3005, 1.0004, 0.4748], ["H", "2i", 0.3433, 0.2774, 0.5059], ["H", "2i", 0.4558, 0.4015, 0.5745], ["N", "2i", 0.0045, 0.3663, 0.3939], ["N", "2i", 0.4468, 0.5691, 0.7145], ["S", "2i", 0.0269, 0.9102, 0.822], ["S", "2i", 0.1072, 0.8536, 0.3908], ["S", "2i", 0.1862, 0.3495, 0.8817], ["S", "2i", 0.2246, 0.6809, 0.0445], ["S", "2i", 0.3905, 0.1081, 0.1184], ["S", "2i", 0.3966, 0.1122, 0.6798]], "relaxed_in": "r²SCAN+rVV10", "starting_structure": "a measured one from the Crystallography Open Database"}, "ground_state": {"method": "r²SCAN+rVV10", "program": "our DFT code", "energy_above_hull_meV_per_atom": 381, "magnetic_order": "none"}, "notes_on_the_results": {"notes": ["The remaining notes are on the crystal's structure and ground state.", "Its volume ends 6% smaller than in the measured structure from which it began. The calculation leaves out thermal and zero-point expansion.", "In r²SCAN+rVV10, a gap as narrow as this crystal's is often half the real one, or less."]}, "run_times": {"this_property": ["Our DFT code, r²SCAN+rVV10 single point with Bader charges (44 atoms, 80 k-points): 37 s on 16 vCPUs (AMD EPYC)."]}}